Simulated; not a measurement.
{"formula": "BeZnSi2As4", "space_group": "I-4", "property": "orbital make-up of the electronic states", "method": {"name": "r²SCAN, with Löwdin's projections of the states", "program": "our DFT code", "known_error": "In our tests on 61 crystals, our DFT code and VASP agreed within 0.05 eV on a centre and 1 point on a share nine times in ten, but another choice of orbitals often changes a share by 10 to 60% of itself, and typically moves a centre by 0.1 eV, or by 0.3 for an early metal's d and 0.7 for a metal's p."}, "notes": ["Our DFT code projects the states on free atoms' orbitals, made orthogonal by Löwdin's method, and our own script averages over energy, so counts and shares are approximate.", "A shell's centre is the mean energy of the middle 80% of its filled states, over all its element's atoms, and its marks are the means around their 10% and 90% points. Its count includes its share of the bonds, so a formally empty shell has one too.", "In our tests against measurement (in arXiv:1505.05245 and arXiv:2007.11150), r²SCAN put the d states of Zn and Cd 1.6 to 3.2 eV too high.", "Energies are from the valence-band top, and states are counted down to −17 eV. A shell may have gaps between its marks, so its centre is a mean and needn't be a level. Weight in a distant band can pull a mark far out, and the centre too.", "The shares of the highest filled and the lowest empty state are means over any states that are degenerate with them. Those within 0.3 eV can differ, since a flatter band nearby can outweigh that state.", "The rest of the states lies in shells that aren't named, such as most elements' outer s, or in no orbital, as between the atoms. Most metals' empty p shells aren't projected on, so their neighbours' counts and shares take in part of that weight.", "The remaining notes are on the crystal's structure and ground state.", "The gap in r²SCAN is typically 20 to 30% too narrow, by our tests."], "structure": {"cell": {"a": 5.464, "c": 10.812}, "sites": [["Be", "2a", 0, 0, 0], ["Zn", "2c", 0, 0.5, 0.25], ["Si", "2b", 0, 0, 0.5], ["Si", "2d", 0, 0.5, 0.75], ["As", "8g", 0.2373, 0.248, 0.8802]], "relaxed_in": "r²SCAN", "starting_structure": "a calculated one from the Open Quantum Materials Database"}, "values": {"filled_shells": {"Zn 3d": {"electrons_per_atom": 10.0, "centre_eV": -6.88, "lower_mark_eV": -7.2, "upper_mark_eV": -6.5}, "Si 3p": {"electrons_per_atom": 2.4, "centre_eV": null, "lower_mark_eV": null, "upper_mark_eV": -1.9}, "As 4s": {"electrons_per_atom": 1.5, "centre_eV": -11.15, "lower_mark_eV": -12.9, "upper_mark_eV": -5.5}, "As 4p": {"electrons_per_atom": 3.8, "centre_eV": -3.15, "lower_mark_eV": -6.8, "upper_mark_eV": -0.9}}, "shares_within_0.3_eV_of_the_valence_band_top_percent": {"As 4p": 82, "Si 3p": 6, "Zn 3d": 2, "As 4s": 1, "the rest": 9}, "shares_within_0.3_eV_of_the_conduction_band_bottom_percent": {"Si 3p": 33, "As 4p": 18, "As 4s": 12, "the rest": 37}, "shares_of_the_highest_filled_state_percent": {"As 4p": 84, "Si 3p": 4, "Zn 3d": 2, "As 4s": 1, "the rest": 9}, "shares_of_the_lowest_empty_state_percent": {"Si 3p": 34, "As 4p": 17, "As 4s": 13, "the rest": 36}}, "ground_state": {"method": "r²SCAN", "program": "our DFT code", "energy_above_hull_meV_per_atom": 10, "magnetic_order": "none"}, "notes_on_the_results": {"notes": ["Part of Si 3p lies far down, among the s bands, which pull its lower mark down to −11.5 eV, and can pull its centre too, which comes out at −4.88 eV, so neither is given as a value."]}, "run_times": {"this_property": ["Our DFT code, r²SCAN single point with density of states (8 atoms, 5×5×5 k-mesh, 12×12×12 k-mesh for the density of states): 16 s on 16 vCPUs (AMD EPYC)."]}}